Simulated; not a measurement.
{"formula": "KPtAgH6", "space_group": "P312", "property": "band gap", "method": {"name": "HSE06, without phonons or spin–orbit coupling, but for the values that name the coupling", "program": "dft", "known_error": "In our tests on nine compounds of Pd, Pt or Ir without moments, none an oxide, fluoride or chloride, HSE06 missed the measured gap by 0.3 eV on average, either way."}, "notes": ["HSE06's band edges were sought on its k-mesh, at points where the ground state's bands lie at or near their edges, and where its own levels pointed to a narrower gap. So a place that symmetry doesn't fix is usually taken from those bands, and is only rough.", "The change that spin–orbit coupling makes to the gap is from HSE06 made self-consistent with it.", "Coordinates of k are in the reciprocal axes of the conventional cell."], "values": {"band_gap_eV": 3.01, "gap_type": "indirect", "valence_top_at": "near k = (0, 0, 0.42)", "conduction_bottom_at": "near k = (0.33, 0.33, 0.42)", "least_direct_gap_eV": 3.87, "least_direct_gap_at": "near k = (0.33, 0.33, 0.37)", "band_gap_with_spin_orbit_eV": 2.89, "least_direct_gap_with_spin_orbit_eV": 3.84}, "structure": {"cell": {"a": 5.047, "c": 5.409}, "sites": [["K", "1a", 0, 0, 0], ["Pt", "1d", "1/3", "2/3", 0.5], ["Ag", "1f", "2/3", "1/3", 0.5], ["H", "6l", 0.0627, 0.4072, 0.3221]], "relaxed_in": "r²SCAN", "starting_structure": "a calculated one from the Alexandria database"}, "ground_state": {"method": "r²SCAN", "program": "dft", "energy_above_hull_meV_per_atom": 49, "band_gap_eV": 2.27, "band_gap_with_spin_orbit_eV": 2.18, "magnetic_order": "none"}, "run_times": {"this_property": ["HSE06 single point with band energies, 2 runs (9 atoms): 9 s (48 k-points, bands at 3 k-points) and 13 s (81 k-points, bands at 6 k-points) on 16 vCPUs (Intel Xeon).", "HSE06+SOC single point with band energies (9 atoms, 48 k-points, bands at 3 k-points): 65 s on 16 vCPUs (Intel Xeon).", "Together these used 23 vCPU-minutes."]}}